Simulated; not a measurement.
{"formula": "Pu2Ir3Zn", "space_group": "R-3m", "property": "electric field gradients and quadrupole couplings", "method": {"name": "r²SCAN", "program": "dft", "known_error": "These runs use the DFT code's usual PAW data, as the ground state did."}, "notes": ["The gradients are for atoms at rest. Vzz is the tensor's principal value of largest size. A coupling is the size of eQVzz/h, for the isotope's tabulated quadrupole moment Q (Stone, IAEA, INDC(NDS)-0833, 2021).", "Spin–orbit coupling is left out, which can move the gradients at and beside Pu and Ir. In our tests it moved some heavy elements' by next to nothing, and Bi's in Bi₂Se₃ by over half.", "The remaining notes are on the crystal's structure and ground state.", "A partly filled 5f shell has several states in r²SCAN, and a calculation can end in one that is up to 0.1 eV per atom above the lowest, with another gap and another ranking of the magnetic orders. In our tests, r²SCAN's volumes for metals with moments on plutonium ran from 6% too small to 10% too large.", "The ground state's moments on plutonium are the spins alone, without the orbital moments that spin–orbit coupling brings. The real moments on plutonium, and their order, may be quite different, and in many such metals they vanish.", "DFT can miss strong correlation in the 5f bands of plutonium, so the real states at the Fermi level may be quite different.", "r²SCAN can give a metal moments that are too large, or that the real one lacks, and can choose the wrong order."], "caution": "Some of these results are doubtful; see the notes after them.", "values": {"sites": {"Pu": {"Vzz_1e21_V_per_m2": null}, "Ir": {"Vzz_1e21_V_per_m2": 26.9, "asymmetry": 0.92, "isotope": "191Ir", "quadrupole_coupling_size_MHz": 532, "highest_NQR_line_MHz": 301}, "Zn": {"Vzz_1e21_V_per_m2": -6.26, "asymmetry": 0.01, "isotope": "67Zn", "quadrupole_coupling_size_MHz": 18.5, "highest_NQR_line_MHz": 5.54}}}, "structure": {"cell": {"a": 5.514, "c": 12.155}, "sites": [["Pu", "6c", 0, 0, 0.3748], ["Ir", "9d", 0.5, 0, 0.5], ["Zn", "3a", 0, 0, 0]], "relaxed_in": "r²SCAN", "starting_structure": "a calculated one from the Alexandria database"}, "ground_state": {"method": "r²SCAN", "program": "dft", "energy_above_hull_meV_per_atom": 2, "magnetic_order": "antiferromagnetic"}, "notes_on_the_results": {"notes": ["In 10²¹ V/m², Vzz comes out as +15.4 (asymmetry 0.40) at Pu. That isn't given as a value, since the f shell may be partly filled, and this calculation can't be relied on for which of its orbitals are filled.", "By Löwdin's projections in the DFT code, Ir's d orbitals hold 8.02 electrons, and dxy + dx²−y² − (dxz + dyz)/2 − dz² is −0.16, with z along the axis of Vzz. These counts move charge from anions to cations, so they compare only between sites with like neighbours, and to about 0.03 electron. A positive imbalance makes Vzz more positive, but uneven p orbitals, which aren't counted, often outweigh it.", "The gradient at Ir is less sure than the known error says.", "At Zn, a coarser mesh of k-points may change the gradient by up to a quarter, or by 0.04 × 10²¹ V/m² where it is small.", "The gradients are those of the magnetic state, whose order, uneven filling of the orbitals or slight distortion can give a site a gradient or an asymmetry that the structure's symmetry forbids. Where it makes a site's atoms differ, the largest is given. Vzz runs from ±25.7 to 26.9 at Ir. An NQR line leaves out the hyperfine field of that order, which would split it.", "Where the asymmetry is near 1, Vzz's sign and axis say little.", "The remaining notes are on the crystal's structure and ground state.", "In its magnetic order, a distortion strains the crystal by up to 0.4% and shifts atoms by up to 0.02 Å, which is averaged out in the structure that is given."]}, "run_times": {"this_property": ["r²SCAN single point with electric field gradients (12 atoms, 840 k-points, spin-polarised): 3.4 min on 16 vCPUs (Intel Xeon).", "r²SCAN single point with electric field gradients on a coarser k-mesh as a check (12 atoms, 420 k-points, spin-polarised): 1.7 min on 16 vCPUs (Intel Xeon).", "r²SCAN single point (12 atoms, 420 k-points, spin-polarised): 5.7 min on 16 vCPUs (Intel Xeon).", "Together these used 2.9 vCPU-hours."]}}